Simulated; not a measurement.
{"formula": "Li2HfZrIr2Ge2", "space_group": "P-4m2", "property": "Bader charges", "method": {"name": "r²SCAN, with Bader's analysis of the density", "program": "our DFT code", "known_error": "In our tests on over 100 crystals, our DFT code's and VASP's mean charges of an element differed by 0.01 e in the median, and by about 0.3 e at most, in perchlorates, where our DFT code's match a calculation with all the electrons."}, "notes": ["Sites are numbered by element in the order of the structure's list, and are given only where an element's atoms differ by 0.05 e or more.", "A Bader charge is not an oxidation state: in a salt it's usually smaller, and in an alloy it also counts how the atoms share the space.", "Our own script averages the atoms' charges, and gives any maximum of the density on a bond between two like atoms of a non-metal or metalloid to those atoms.", "The values leave out spin–orbit coupling.", "The remaining notes are on the crystal's structure and ground state.", "In an intermetallic compound, boride, carbide or silicide of a transition metal, the gap in r²SCAN can be too wide as well as too narrow."], "values": {"mean_charges_e": {"Li": 0.84, "Hf": 1.56, "Zr": 1.52, "Ir": -1.96, "Ge": -0.42}, "charges_of_unlike_sites_e": {"Ge1": -0.39, "Ge2": -0.46}, "mean_basin_volumes_Å3": {"Li": 3.1, "Hf": 14.0, "Zr": 14.0, "Ir": 24.8, "Ge": 18.7}}, "structure": {"cell": {"a": 4.409, "c": 6.238}, "sites": [["Li", "2g", 0, 0.5, 0.2486], ["Hf", "1a", 0, 0, 0], ["Zr", "1c", 0.5, 0.5, 0.5], ["Ir", "2g", 0, 0.5, 0.7525], ["Ge", "1b", 0.5, 0.5, 0], ["Ge", "1d", 0, 0, 0.5]], "relaxed_in": "r²SCAN", "starting_structure": "a calculated one from the Open Quantum Materials Database"}, "ground_state": {"method": "r²SCAN", "program": "our DFT code", "energy_above_hull_meV_per_atom": 0, "magnetic_order": "none"}, "run_times": {"this_property": ["Our DFT code, r²SCAN single point with Bader charges (8 atoms, 294 k-points): 32 s on 4 vCPUs (Intel Xeon)."]}}